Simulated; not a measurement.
{"formula": "Cu3SF2", "space_group": "Imm2", "property": "orbital make-up of the electronic states", "method": {"name": "r²SCAN, with Löwdin's projections of the states", "program": "our DFT code", "known_error": "In our tests on 61 crystals, our DFT code and VASP agreed within 0.05 eV on a centre and 1 point on a share nine times in ten, but another choice of orbitals often changes a share by 10 to 60% of itself, and typically moves a centre by 0.1 eV, or by 0.3 for an early metal's d and 0.7 for a metal's p."}, "notes": ["Our DFT code projects the states on free atoms' orbitals, made orthogonal by Löwdin's method, and our own script averages over energy, so counts and shares are approximate.", "A shell's centre is the mean energy of the middle 80% of its filled states, over all its element's atoms, and its marks are the means around their 10% and 90% points. Its count includes its share of the bonds, so a formally empty shell has one too.", "What a shell has below the lowest energy that is counted, as in the 2s bands of N, O and F, is left out, so its count can be short.", "Energies are from the Fermi level, and states are counted down to −12 eV. A shell may have gaps between its marks, so its centre is a mean and needn't be a level. Weight in a distant band can pull a mark far out, and the centre too.", "Densities of states are of both spins, and are converged to about 5%, except beside narrow peaks and in dips. Those at the Fermi level are averaged over about 0.1 eV, so beside a steep edge they take in its tail.", "The rest of the states lies in shells that aren't named, such as most elements' outer s, or in no orbital, as between the atoms. Most metals' empty p shells aren't projected on, so their neighbours' counts and shares take in part of that weight."], "values": {"filled_shells": {"Cu 3d": {"electrons_per_atom": 9.7, "centre_eV": -1.93, "lower_mark_eV": -3.9, "upper_mark_eV": -1.0}, "S 3p": {"electrons_per_atom": 4.8, "centre_eV": -5.27, "lower_mark_eV": -7.2, "upper_mark_eV": -1.2}, "F 2p": {"electrons_per_atom": 5.7, "centre_eV": -5.57, "lower_mark_eV": -6.8, "upper_mark_eV": -3.0}}, "states_at_the_fermi_level_per_eV_per_atom": 0.32, "mean_states_per_eV_per_atom_in_ranges_from_the_fermi_level": {"−1.5 to 0 eV": 0.9, "−0.3 to 0 eV": 0.31, "0 to 0.3 eV": 0.31, "0 to 1.5 eV": 0.11}, "shares_at_the_fermi_level_percent": {"Cu 3d": 60, "S 3p": 26, "F 2p": 9, "the rest": 6}, "states_at_the_fermi_level_per_eV_per_atom_of_its_element": {"Cu 3d": 0.38, "S 3p": 0.5, "F 2p": 0.086}}, "structure": {"cell": {"a": 4.305, "b": 10.86, "c": 3.215}, "sites": [["Cu", "2a", 0, 0, 0], ["Cu", "4d", 0, 0.3469, 0.1287], ["S", "2b", 0, 0.5, 0.6336], ["F", "4d", 0, 0.2209, 0.6267]], "relaxed_in": "r²SCAN", "starting_structure": "a calculated one from the Alexandria database"}, "ground_state": {"method": "r²SCAN", "program": "our DFT code", "energy_above_hull_meV_per_atom": 101, "magnetic_order": "none"}, "notes_on_the_results": {"notes": ["Within 1.5 eV of the Fermi level the density of states, per eV and atom and averaged over about 0.1 eV, is highest (1.73) at −1.05 eV. It stays above half of that from −2.83 to −0.83 eV, which reaches beyond those 1.5 eV. Unaveraged, it is under 0.002, as in a gap or a very light band, from about +0.84 to +1.24 eV."]}, "run_times": {"this_property": ["Our DFT code, r²SCAN single point with density of states (6 atoms, 12×12×12 k-mesh, 21×21×21 k-mesh for the density of states): 51 s on 16 vCPUs (AMD EPYC)."]}}